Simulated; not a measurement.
{"material": "amorphous Si₇₃C₁₁H₁₁O₅ at 2.249 g/cm³", "family": "covalent amorphous films", "design": {"base": "Si", "second": "O", "second_percent": 5, "third": "H", "third_percent": 11, "fourth": "C", "fourth_percent": 11, "packing": 96}, "nominal_atomic_percent": {"C": 11.0, "H": 11.0, "O": 5.0, "Si": 73.0}, "method": "One cell of this glass, which learned potentials quenched from the melt and DFT then relaxed. One cell's values scatter about the glass's. Springs hindered gas molecules from forming while it was hot, and O from bonding to C or H. The density is an input. So fast a quench leaves far more dangling bonds than a real film has, and the composition may really crystallise or unmix. VASP then calculated the cells in r²SCAN+rVV10 at one k-point, without spin. A cell counts as relaxed if no force is over 0.15 eV/Å. A learned potential proposes how the ions follow a strain or a field, and directions in which it slides are pinned. That can leave one cell's modulus a fifth too high. The moduli are Voigt's averages, an upper bound. Neighbours are counted within 0.4 Å of the sum of their covalent radii but not across four-membered rings, and their means are over the atoms other than hydrogen. The mean bond length averages each kind of bond's median, and leaves out bonds to hydrogen. The formation energy is from the elements' crystals and molecules, whose runs had their own cutoff and k-meshes, with no correction. The electrons' responses are plain r²SCAN's. The spectrum is of independent electrons on a finer mesh, with the empty bands raised by HSE06's shift. The index is at 633 nm, from ε∞ in a finite field, with that spectrum's dispersion. A defect's absorption can pull a cell's index below √ε∞.", "check_against_measurements": {"summary": "Against measurements on deposited films, at their measured densities, this method's mean error, and its root-mean-square error in a change, were: Young's modulus 15% high and 31% (9 cases, and 4 with no value); index 31% high and 76% (10 cases, and 7 with no value); dielectric constant κ 4% low and 23% (13 cases, and 1 with no value). Over amorphous materials of all sorts, they were 1% high and 2% for 50 bond lengths, and 1% high and 13% for 53 coordination numbers. The index did no better than predicting no change. No formation energy or thermal conductivity was compared.", "properties": {"Young's modulus": {"bar": "missed, with an error in a change of 31%, against a bar of 22% and 143% for predicting no change", "least_change_taken_as_resolved": "37%"}, "dielectric constant κ": {"bar": "missed, with an error in a change of 23%, against a bar of 15% and 40% for predicting no change", "least_change_taken_as_resolved": "27%"}, "mean bond length": {"bar": "missed, with an error in a change of 2.7% among films, against a bar of 2% and 22% for predicting no change", "least_change_taken_as_resolved": "4%"}, "mean coordination number": {"bar": "missed, with an error in a change of 13% (15% among films), against a bar of 10% and 69% for predicting no change", "least_change_taken_as_resolved": "17%"}}, "failed": {"refractive index": "an error in a change of 76%, against a bar of 3.5% and 18% for predicting no change"}}, "atoms_in_the_cell": {"C": 12, "H": 12, "O": 5, "Si": 79}, "density_g_per_cm3": 2.249, "youngs_modulus_gpa": 103.752, "mean_coordination": 3.854, "mean_bond_length_angstrom": 2.236, "formation_energy_ev_per_atom": 0.069, "pressure_gpa": -0.554, "bulk_modulus_gpa": 67.321, "shear_modulus_gpa": 41.73, "hse06_gap_between_levels_at_gamma_ev": 0.346, "failures": ["It gave no response to a field. Its gap in r²SCAN is under 0.25 eV, which is too narrow for a finite field."], "structure_from_the_learned_potential": {"cubic_cell_side_angstrom": 12.193, "positions_angstrom": {"C": [[10.225, 7.881, 5.386], [1.575, 2.329, 3.991], [10.591, 4.833, 5.451], [0.616, 6.201, 7.115], [10.645, 9.308, 5.739], [1.923, 6.836, 6.522], [0.279, 2.414, 4.662], [10.923, 1.813, 6.524], [2.645, 3.969, 6.476], [9.897, 10.491, 5.088], [12.156, 1.601, 5.713], [4.399, 10.435, 6.688]], "H": [[3.811, 9.801, 6.039], [8.637, 3.117, 5.778], [4.231, 11.479, 6.43], [5.449, 10.213, 6.491], [10.16, 11.359, 5.723], [9.241, 7.627, 5.798], [2.157, 7.818, 6.954], [11.719, 9.431, 5.545], [2.056, 8.586, 2.048], [9.517, 4.984, 5.302], [10.114, 7.783, 4.294], [10.995, 1.314, 7.495]], "O": [[2.129, 11.716, 5.285], [1.69, 11.059, 2.783], [11.443, 12.004, 3.172], [0.843, 11.98, 7.589], [3.412, 9.67, 3.974]], "Si": [[1.155, 5.253, 3.5], [5.469, 8.427, 11.401], [1.468, 0.626, 6.32], [12.17, 6.667, 8.878], [5.121, 5.151, 10.664], [3.312, 1.448, 1.141], [2.806, 8.278, 3.295], [10.317, 9.683, 7.58], [7.598, 7.756, 12.061], [3.928, 1.529, 9.485], [4.038, 10.076, 8.473], [11.236, 11.952, 10.565], [2.038, 6.478, 12.075], [7.96, 10.619, 5.101], [0.494, 11.972, 2.127], [8.251, 0.568, 4.153], [12.192, 10.943, 8.579], [10.538, 6.719, 1.278], [6.518, 2.896, 1.004], [12.076, 3.138, 0.848], [9.372, 8.892, 10.953], [0.424, 5.482, 1.3], [5.674, 3.131, 9.595], [5.69, 2.734, 7.229], [7.985, 11.775, 0.428], [3.468, 5.724, 6.79], [5.925, 11.09, 1.549], [7.108, 9.624, 3.095], [4.54, 0.324, 2.786], [6.532, 3.813, 3.961], [7.576, 1.311, 7.789], [9.083, 10.135, 1.774], [4.207, 3.522, 0.942], [7.934, 4.373, 2.168], [7.989, 2.602, 9.716], [10.918, 3.68, 6.909], [8.25, 1.869, 11.998], [5.101, 11.647, 9.795], [11.255, 4.867, 10.048], [9.457, 4.198, 8.667], [7.9, 9.858, 7.332], [10.762, 8.971, 0.599], [0.976, 4.309, 7.398], [8.904, 11.157, 10.558], [2.841, 4.418, 11.283], [2.45, 0.845, 11.228], [5.188, 8.162, 9.091], [6.88, 7.71, 7.579], [4.532, 6.746, 2.621], [6.434, 1.668, 3.127], [2.284, 10.707, 11.439], [3.278, 2.219, 7.134], [2.852, 11.215, 3.906], [4.623, 10.51, 11.869], [3.82, 6.304, 9.054], [4.342, 6.695, 0.285], [9.737, 5.218, 11.806], [11.48, 6.476, 5.715], [6.842, 4.464, 6.139], [1.027, 3.63, 9.756], [1.872, 7.392, 9.945], [9.719, 3.29, 0.994], [10.216, 7.885, 9.015], [9.075, 1.692, 6.011], [7.282, 11.48, 8.878], [9.99, 11.344, 3.455], [6.536, 7.394, 3.611], [4.39, 4.445, 3.152], [5.742, 6.526, 5.856], [1.342, 1.923, 2.222], [11.522, 3.95, 4.087], [8.462, 6.341, 8.678], [2.621, 3.722, 4.545], [1.339, 7.188, 4.743], [0.306, 1.801, 11.013], [8.19, 6.681, 1.995], [0.1, 10.732, 0.166], [7.624, 5.817, 10.811], [1.903, 9.686, 9.384]]}}, "structure_relaxed_by_dft": {"cubic_cell_side_angstrom": 12.193, "positions_angstrom": {"C": [[10.256, 7.886, 5.397], [1.341, 2.851, 3.849], [10.525, 4.838, 5.54], [0.61, 6.172, 7.134], [10.704, 9.314, 5.721], [1.931, 6.78, 6.485], [0.098, 2.553, 4.613], [10.932, 1.789, 6.513], [2.68, 3.966, 6.568], [9.935, 10.5, 5.078], [12.17, 1.679, 5.656], [4.437, 10.551, 6.656]], "H": [[3.9, 9.889, 5.981], [8.646, 3.112, 5.774], [4.211, 11.594, 6.423], [5.508, 10.397, 6.482], [10.109, 11.368, 5.754], [9.27, 7.668, 5.837], [2.127, 7.83, 6.763], [11.779, 9.432, 5.503], [1.95, 8.514, 2.04], [9.438, 5.037, 5.516], [10.119, 7.751, 4.305], [11.032, 1.223, 7.447]], "O": [[2.086, 11.828, 5.195], [1.678, 11.075, 2.717], [11.471, 12.072, 3.169], [0.812, 12.001, 7.538], [3.149, 9.55, 4.08]], "Si": [[0.974, 4.846, 3.366], [5.531, 8.418, 11.387], [1.46, 0.685, 6.309], [12.182, 6.664, 8.895], [5.043, 5.133, 10.658], [3.315, 1.438, 1.205], [2.703, 8.156, 3.275], [10.346, 9.686, 7.565], [7.647, 7.734, 12.076], [3.988, 1.524, 9.565], [4.068, 10.115, 8.437], [11.223, 11.921, 10.529], [2.087, 6.448, 12.027], [7.987, 10.6, 5.073], [0.496, 12.037, 2.099], [8.246, 0.57, 4.172], [0.014, 10.936, 8.541], [10.578, 6.728, 1.363], [6.514, 2.884, 1.033], [12.066, 3.137, 0.697], [9.429, 8.883, 10.974], [0.453, 5.464, 1.193], [5.711, 3.149, 9.648], [5.725, 2.717, 7.302], [7.989, 11.772, 0.455], [3.499, 5.743, 6.834], [5.916, 11.054, 1.54], [7.141, 9.602, 3.074], [4.529, 0.245, 2.821], [6.482, 3.801, 3.982], [7.617, 1.343, 7.841], [9.119, 10.176, 1.797], [4.199, 3.509, 0.947], [7.932, 4.371, 2.195], [8.02, 2.642, 9.773], [10.928, 3.646, 6.964], [8.266, 1.865, 12.041], [5.131, 11.643, 9.814], [11.301, 4.871, 10.087], [9.488, 4.215, 8.713], [7.949, 9.891, 7.304], [10.79, 8.983, 0.644], [0.975, 4.293, 7.442], [8.895, 11.129, 10.583], [2.834, 4.348, 11.292], [2.458, 0.814, 11.278], [5.248, 8.221, 9.06], [6.957, 7.732, 7.579], [4.53, 6.767, 2.595], [6.395, 1.643, 3.158], [2.287, 10.676, 11.428], [3.309, 2.184, 7.144], [2.801, 11.151, 3.887], [4.621, 10.464, 11.867], [3.904, 6.372, 9.045], [4.366, 6.693, 0.257], [9.782, 5.25, 11.84], [11.466, 6.452, 5.736], [6.76, 4.446, 6.151], [1.05, 3.605, 9.766], [1.912, 7.393, 9.908], [9.737, 3.279, 1.045], [10.255, 7.904, 9.022], [9.08, 1.69, 6.024], [7.31, 11.48, 8.877], [10.024, 11.404, 3.47], [6.521, 7.399, 3.608], [4.362, 4.464, 3.133], [5.776, 6.571, 5.871], [1.297, 2.03, 2.134], [11.105, 3.903, 4.001], [8.489, 6.358, 8.726], [2.803, 3.589, 4.707], [1.343, 6.799, 4.661], [0.307, 1.751, 10.945], [8.203, 6.673, 2.024], [0.106, 10.762, 0.147], [7.662, 5.756, 10.854], [1.93, 9.686, 9.347]]}}, "run_times": ["melt and quenches on learned NEPs in LAMMPS, and an anneal on PET-MAD-S 1.6, 6 runs (108 to 110 atoms): 5,171 to 7,613 s each on 4 vCPUs (AMD EPYC).", "r²SCAN+rVV10 relaxation in VASP, 6 runs (108 to 110 atoms): 399 to 1,557 s each on 16 vCPUs (AMD EPYC, Intel Xeon).", "a step, with no result, 4 runs: 63 to 5,773 s each on 16 vCPUs (AMD EPYC, Intel Xeon).", "r²SCAN+rVV10 elastic constants in VASP, 6 runs (108 to 110 atoms): 1,373 to 1,902 s each on 16 vCPUs (AMD EPYC, Intel Xeon).", "HSE06 levels in VASP, 4 runs (108 to 110 atoms): 113 to 218 s each on 16 vCPUs (AMD EPYC, Intel Xeon).", "r²SCAN optical spectrum in VASP, 4 runs (108 to 110 atoms): 506 to 1,278 s each on 16 vCPUs (AMD EPYC, Intel Xeon)."]}